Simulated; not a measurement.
{"formula": "C20H12B2Br2", "space_group": "P2_1/c", "property": "electric field gradients and quadrupole couplings", "method": {"name": "r²SCAN+rVV10", "program": "dft", "known_error": "In our tests on 74 crystals, 83 quadrupole couplings of various elements lay typically 10% from the measured ones, and within 25% four times in five, though small ones can be far off."}, "notes": ["The gradients are for atoms at rest. Vzz is the tensor's principal value of largest size. A coupling is the size of eQVzz/h, for the isotope's tabulated quadrupole moment Q (Stone, IAEA, INDC(NDS)-0833, 2021). A site's number counts its element's sites in the structure's order.", "Our tests had no ²H. Where water or a CH₃, NH₃ or NH₄ group turns, a measured coupling is an average, and can be far smaller.", "The remaining notes are on the crystal's structure and ground state.", "In a crystal of molecules, the gap in r²SCAN+rVV10 was typically 35 to 45% narrower than by G₀W₀ in our tests."], "caution": "Some of these results are doubtful; see the notes after them.", "values": {"sites": {"C1": {"Vzz_1e21_V_per_m2": 3.11, "asymmetry": 0.08}, "C2": {"Vzz_1e21_V_per_m2": 2.93, "asymmetry": 0.28}, "C3": {"Vzz_1e21_V_per_m2": 3.22, "asymmetry": 0.12}, "C4": {"Vzz_1e21_V_per_m2": 2.94, "asymmetry": 0.29}, "C5": {"Vzz_1e21_V_per_m2": 3.6, "asymmetry": 0.21}, "C6": {"Vzz_1e21_V_per_m2": 3.08, "asymmetry": 0.08}, "C7": {"Vzz_1e21_V_per_m2": 3.19, "asymmetry": 0.13}, "C8": {"Vzz_1e21_V_per_m2": 3.48, "asymmetry": 0.48}, "C9": {"Vzz_1e21_V_per_m2": 3.65, "asymmetry": 0.21}, "C10": {"Vzz_1e21_V_per_m2": 3.41, "asymmetry": 0.49}, "H1": {"Vzz_1e21_V_per_m2": 2.8, "asymmetry": 0.06, "isotope": "2H", "quadrupole_coupling_size_MHz": 0.194, "highest_NQR_line_MHz": 0.148}, "H2": {"Vzz_1e21_V_per_m2": 2.87, "asymmetry": 0.06, "isotope": "2H", "quadrupole_coupling_size_MHz": 0.198, "highest_NQR_line_MHz": 0.151}, "H3": {"Vzz_1e21_V_per_m2": 2.87, "asymmetry": 0.06, "isotope": "2H", "quadrupole_coupling_size_MHz": 0.198, "highest_NQR_line_MHz": 0.152}, "H4": {"Vzz_1e21_V_per_m2": 2.89, "asymmetry": 0.06, "isotope": "2H", "quadrupole_coupling_size_MHz": 0.2, "highest_NQR_line_MHz": 0.153}, "H5": {"Vzz_1e21_V_per_m2": 2.85, "asymmetry": 0.05, "isotope": "2H", "quadrupole_coupling_size_MHz": 0.197, "highest_NQR_line_MHz": 0.151}, "H6": {"Vzz_1e21_V_per_m2": 2.81, "asymmetry": 0.05, "isotope": "2H", "quadrupole_coupling_size_MHz": 0.194, "highest_NQR_line_MHz": 0.148}, "B": {"Vzz_1e21_V_per_m2": -3.51, "asymmetry": 0.98, "isotope": "11B", "quadrupole_coupling_size_MHz": 3.44, "highest_NQR_line_MHz": 1.98}, "Br": {"Vzz_1e21_V_per_m2": 39.7, "asymmetry": 0.48, "Vzz_axis": "towards a neighbouring B", "isotope": "79Br", "quadrupole_coupling_size_MHz": 296, "highest_NQR_line_MHz": 154}}}, "structure": {"cell": {"a": 3.881, "b": 18.801, "c": 10.548, "beta": 92.49}, "sites": [["C", "4e", 0.045, 0.1361, 0.2742], ["C", "4e", 0.0641, 0.094, 0.0552], ["C", "4e", 0.1157, 0.6533, 0.4855], ["C", "4e", 0.1391, 0.6964, 0.2706], ["C", "4e", 0.1339, 0.1259, 0.4041], ["C", "4e", 0.1457, 0.0835, 0.1855], ["C", "4e", 0.2191, 0.7047, 0.3979], ["C", "4e", 0.3094, 0.0663, 0.4486], ["C", "4e", 0.3227, 0.0226, 0.2315], ["C", "4e", 0.4036, 0.0121, 0.3591], ["H", "4e", 0.059, 0.1666, 0.4706], ["H", "4e", 0.1473, 0.0549, 0.9872], ["H", "4e", 0.1815, 0.6599, 0.5857], ["H", "4e", 0.2191, 0.7359, 0.2029], ["H", "4e", 0.3654, 0.7509, 0.4306], ["H", "4e", 0.3941, 0.5175, 0.6632], ["B", "4e", 0.4082, 0.0549, 0.5903], ["Br", "4e", 0.2974, 0.13, 0.7098]], "relaxed_in": "r²SCAN+rVV10", "starting_structure": "a measured one from the Crystallography Open Database"}, "ground_state": {"method": "r²SCAN+rVV10", "program": "dft", "energy_above_hull_meV_per_atom": 128, "magnetic_order": "none"}, "notes_on_the_results": {"notes": ["By Löwdin's projections, Br's p orbital along the axis of Vzz holds 1.45 electrons, and the two across it 1.88 each on average. These counts move charge from anions to cations, so they compare only between sites with like neighbours, and to about 0.03 electron. In our tests such counts followed large changes of a gradient, but not always those of about 10%.", "Where the asymmetry is near 1, Vzz's sign and axis say little."]}, "run_times": {"this_property": ["r²SCAN+rVV10 single point with electric field gradients (72 atoms, 60 k-points): 22 s on 16 vCPUs (AMD EPYC).", "r²SCAN+rVV10 single point (72 atoms, 60 k-points): 42 s on 16 vCPUs (AMD EPYC).", "Together these used 17 vCPU-minutes."]}}